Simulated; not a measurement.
{"formula": "Li2VO2F", "space_group": "C2/m", "property": "orbital make-up of the electronic states", "method": {"name": "r²SCAN+U (U = 1 eV on V), with Löwdin's projections of the states", "program": "our DFT code", "known_error": "In our tests on eleven compounds of Cr to Ni, VASP's U, which acts on other orbitals than our DFT code's, gave the d states 1 to 9 points more of the valence edge, in one made the lowest empty state another band's, and moved the d states' centre up by up to 0.4 eV and the anion's p down by up to 0.6 in the five where those were compared, while another choice of orbitals often changes a share by 10 to 60% of itself."}, "notes": ["Our DFT code projects the states on free atoms' orbitals, made orthogonal by Löwdin's method, and our own script averages over energy, so counts and shares are approximate.", "A shell's centre is the mean energy of the middle 80% of its filled states, over all its element's atoms, and its marks are the means around their 10% and 90% points. Its count includes its share of the bonds, so a formally empty shell has one too.", "What a shell has below the lowest energy that is counted, as in the 2s bands of N, O and F, is left out, so its count can be short.", "Energies are from the valence-band top, and states are counted down to −12 eV. A shell may have gaps between its marks, so its centre is a mean and needn't be a level. Weight in a distant band can pull a mark far out, and the centre too.", "The U lowers the filled states of the shell that it acts on and raises the empty ones, so these figures depend on its size.", "The shares of the highest filled and the lowest empty state are means over any states that are degenerate with them. Those within 0.3 eV can differ, since a flatter band nearby can outweigh that state.", "The rest of the states lies in shells that aren't named, such as most elements' outer s, or in no orbital, as between the atoms. Most metals' empty p shells aren't projected on, so their neighbours' counts and shares take in part of that weight.", "The remaining notes are on the crystal's structure and ground state.", "In our tests on oxides, the gap in r²SCAN with a U missed measured ones by 0.5 eV on average, and was about as often too wide as too narrow.", "r²SCAN+U can choose the wrong magnetic order, or give one to a crystal that really has none.", "With a U, an order of the d orbitals can distort a crystal far more than it really does."], "caution": "The crystal's structure or ground state is in some doubt; see the notes after the results.", "values": {"filled_shells": {"V 3d": {"electrons_per_atom": 3.2, "centre_eV": -2.61, "lower_mark_eV": -6.1, "upper_mark_eV": -0.2}, "O 2p": {"electrons_per_atom": 5.1, "centre_eV": -4.47, "lower_mark_eV": -6.2, "upper_mark_eV": -2.7}, "F 2p": {"electrons_per_atom": 5.8, "centre_eV": -5.62, "lower_mark_eV": -6.6, "upper_mark_eV": -4.7}}, "shares_within_0.3_eV_of_the_valence_band_top_percent": {"V 3d": 73, "O 2p": 26, "the rest": 2}, "shares_within_0.3_eV_of_the_conduction_band_bottom_percent": {"V 3d": 85, "O 2p": 14, "the rest": 2}, "shares_of_the_highest_filled_state_percent": {"V 3d": 65, "O 2p": 33, "the rest": 2}, "shares_of_the_lowest_empty_state_percent": {"V 3d": 88, "O 2p": 10, "the rest": 2}}, "structure": {"cell": {"a": 5.044, "b": 2.892, "c": 7.137, "beta": 90.6}, "sites": [["Li", "4i", 0.3323, 0, 0.3408], ["V", "2a", 0, 0, 0], ["O", "4i", 0.3382, 0, 0.8419], ["F", "2c", 0, 0, 0.5]], "relaxed_in": "r²SCAN+U (U = 1 eV on V)", "starting_structure": "a calculated one from the Materials Project"}, "ground_state": {"method": "r²SCAN+U", "program": "our DFT code", "energy_above_hull_meV_per_atom": 4, "magnetic_order": "antiferromagnetic", "kind_of_order_is_decided_in_this_method": false}, "notes_on_the_results": {"notes": ["The remaining notes are on the crystal's structure and ground state.", "The crystal's structure is within 0.1 Å of space group P-3m1.", "The crystal's relaxation began in space group P-3m1 with 6 atoms in the primitive cell, and didn't keep that symmetry.", "The magnetic order is undecided, since the states that were compared may fill their orbitals differently.", "The electrons with a U may settle in several states, and this is the lowest that a search found in this cell."]}, "run_times": {"this_property": ["Our DFT code, r²SCAN+U single point with density of states (12 atoms, 180 k-points, 1,672-point k-mesh for the density of states, spin-polarised): 17 s on 16 vCPUs (AMD EPYC)."]}}